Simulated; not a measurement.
{"material": "Cu on ZnO(10-10)", "family": "contacts to zinc oxide and gallium oxide", "design": {"semiconductor": "ZnO", "face": "(10-10)", "contact": "Cu"}, "name": "Cu on ZnO(10-10)", "semiconductor": "ZnO", "semiconductor_face": "(10-10)", "contact": "Cu", "contact_structure": "fcc", "contact_space_group": "Fm-3m", "spin": "none, so any magnetic order is left out", "terminating_element": null, "segregated_element": null, "method": "Periodic cells of alternating semiconductor and contact, each with two interfaces and its own orientation of the contact, which takes the strain. The learned potential PET-MAD chose each cell's endings and arrangement. Our DFT code then relaxed all but the semiconductor's middle in r²SCAN (PAW, 480 eV). A barrier joins r²SCAN's Fermi level to the bulk's HSE06 band edges through the electrostatic potential in that middle, with spin–orbit coupling in the valence edge. It and the interface energy are means of the cell's two interfaces. The interface energy is against the bulk semiconductor and the strained contact, whose strain energy is the learned potential's, at the chemical potentials given, which are in the middle of any range that is left free, and against the pure element for any added atoms. That with no reservoir has each cell at the potentials that favour it least, of those that the two crystals allow. A relaxation has settled once its forces are under 0.12 eV/Å and the next step promises under 0.03 eV, or once they are under 0.35 eV/Å and two steps have gained under 0.03 eV.", "check_against_measurements": {"summary": "This method failed its comparison with measurements on such contacts. Against published electron barriers of 28 contacts on ZnO and β-Ga₂O₃, it was 0.57 eV off (root mean square), and 0.28 eV too low on average. The difference between two contacts was 0.75 eV off, which is worse than the 0.25 eV of predicting none, as it makes barriers vary with the metal far more than measured ones do. Compounds and interface energies are unchecked. That comparison came before the search was made to favour stoichiometric faces, and a rerun of most of its cases was still worse than predicting none. The calculated gaps of ZnO and β-Ga₂O₃ are only 2.50 and 4.19 eV, against a measured 3.35 (as quoted in Allen's thesis, University of Canterbury, 2008) and 4.88 (as quoted by Mock et al., Physical Review B 96, 245205, 2017), so hole barriers are probably too low. So these values are this method's, and aren't known to be a real contact's.", "properties": {}}, "notes": ["every interface is clean and at 0 K; the search lets the outer 3 to 4 Å of each crystal mix, which for a reactive metal can take up most or all of the contact, as that may be only 11 Å thick", "the search is short and can miss the lowest arrangement, and the barriers have no image lowering or band bending", "the k-mesh is shifted to leave out the zone's centre, so states at a band's very edge aren't sampled; a negative barrier means that the Fermi level lies in the band, and its size is rough", "VASP supplied the band edges' small steps from the k-mesh to the true extrema, and the spin–orbit shift", "in choosing the cells, any more or less O than a stoichiometric face has was priced at whichever end of the semiconductor's range of chemical potentials favours it least"], "caution": "Some of these results are doubtful; see the notes after them.", "electron_barrier_eV": 0.34, "hole_barrier_eV": 2.16, "hse06_band_gap_eV": 2.5, "interface_energy_J_per_m2": 1.59, "interface_energy_with_no_reservoir_J_per_m2": 1.59, "values_are": "means over the cells", "cells_without_a_result": 0, "barrier_standard_error_eV": 0.14, "barrier_standard_error_is": "from the 0.27 eV by which such a contact's cells usually scatter", "chemical_potentials_against_the_elements_eV": {"Zn": -1.64, "O": -1.64, "Cu": 0.0}, "cells": [{"contact_face": "(111)", "contact_strains_percent": [3.3, -1.4], "area_angstrom2": 67.7, "formula": "Cu84O64Zn64", "electron_barrier_eV": 0.35, "hole_barrier_eV": 2.15, "interface_energy_J_per_m2": 1.53, "k_mesh": [6, 2, 1], "largest_force_eV_per_angstrom": 0.064, "relaxation_settled": true, "thickest_mixed_layer_angstrom": 0.0, "contact_atoms": 84, "contact_atoms_over_3.6_angstrom_from_the_semiconductors": 60, "structure_from_the_learned_potential": {"lattice_angstrom": [[0.0, 5.226, 0.0], [-12.955, 0.0, 0.0], [-3.972, 0.009, 37.016]], "species": ["Cu", "Cu", "Cu", "Cu", "Cu", "Cu", "Cu", "Cu", "Cu", "Cu", "Cu", "Cu", "Cu", "Cu", "Cu", "Cu", "Cu", "Cu", "Cu", "Cu", "Cu", "Cu", "Cu", "Cu", "O", "O", "O", "O", "Zn", "Zn", "Zn", "Zn", "Zn", "Zn", "Zn", "Zn", "O", "O", "O", "O", "O", "O", "O", "O", "Zn", "Zn", "Zn", "Zn", "O", "O", "O", "O", "Zn", "Zn", "Zn", "Zn", "Zn", "O", "Zn", "O", "Zn", "O", "Zn", "O", "Zn", "O", "Zn", "O", "Zn", "O", "Zn", "O", "Zn", "O", "Zn", "O", "Zn", "O", "Zn", "O", "Zn", "O", "Zn", "O", "Zn", "O", "Zn", "O", "Zn", "O", "Zn", "O", "Zn", "O", "Zn", "O", "Zn", "O", "Zn", "O", "Zn", "O", "Zn", "O", "Zn", "O", "Zn", "O", "Zn", "O", "Zn", "O", "Zn", "O", "Zn", "O", "Zn", "O", "Zn", "O", "Zn", "Zn", "Zn", "Zn", "O", "O", "O", "O", "Zn", "Zn", "Zn", "Zn", "O", "O", "O", "O", "O", "O", "O", "O", "Zn", "Zn", "Zn", "Zn", "Zn", "Zn", "Zn", "Zn", "O", "O", "O", "O", "Cu", "Cu", "Cu", "Cu", "Cu", "Cu", "Cu", "Cu", "Cu", "Cu", "Cu", "Cu", "Cu", "Cu", "Cu", "Cu", "Cu", "Cu", "Cu", "Cu", "Cu", "Cu", "Cu", "Cu", "Cu", "Cu", "Cu", "Cu", "Cu", "Cu", "Cu", "Cu", "Cu", "Cu", "Cu", "Cu", "Cu", "Cu", "Cu", "Cu", "Cu", "Cu", "Cu", "Cu", "Cu", "Cu", "Cu", "Cu", "Cu", "Cu", "Cu", "Cu", "Cu", "Cu", "Cu", "Cu", "Cu", "Cu", "Cu", "Cu"], "cartesian_positions_angstrom": [[-2.585, 1.131, -14.447], [-9.075, 5.034, -14.444], [-0.456, 4.998, -14.438], [-6.908, 1.183, -14.434], [-11.209, 3.709, -14.411], [-4.764, 5.008, -14.404], [-11.225, 1.171, -14.402], [-4.729, 2.446, -14.408], [-2.582, 3.719, -14.388], [-6.878, 3.685, -14.378], [-9.054, 2.432, -14.353], [-0.398, 2.464, -14.35], [-7.528, 5.086, -12.534], [-11.934, 5.069, -12.524], [-1.072, 1.101, -12.446], [-5.431, 1.118, -12.443], [-3.249, 5.099, -12.414], [-3.246, 2.359, -12.378], [-9.726, 3.799, -12.364], [-9.73, 1.043, -12.35], [-5.36, 3.698, -12.262], [-1.141, 3.698, -12.255], [-11.817, 2.435, -12.198], [-7.634, 2.432, -12.191], [-11.345, 3.186, -10.323], [-8.092, 3.188, -10.321], [-4.886, 3.3, -10.289], [-1.598, 3.301, -10.28], [-4.846, 0.064, -10.245], [-1.637, 0.063, -10.241], [-11.314, 5.194, -10.21], [-8.118, 5.196, -10.211], [-3.242, 2.668, -9.386], [-9.718, 2.578, -9.365], [-6.467, 2.604, -9.343], [-0.014, 2.602, -9.345], [-12.944, 0.621, -9.311], [-6.491, 0.622, -9.31], [-3.243, 0.682, -9.295], [-9.718, 0.597, -9.28], [-9.717, 3.215, -7.501], [-3.24, 3.251, -7.499], [-12.953, 3.231, -7.484], [-6.48, 3.232, -7.483], [-0.006, 5.208, -7.43], [-6.475, 5.209, -7.429], [-3.24, 5.227, -7.429], [-9.718, 5.19, -7.397], [-11.34, 0.621, -6.525], [-1.619, 0.636, -6.53], [-8.095, 0.621, -6.525], [-4.861, 0.636, -6.529], [-1.627, 2.617, -6.544], [-4.852, 2.617, -6.543], [-11.336, 2.601, -6.54], [-8.098, 2.601, -6.54], [-4.858, 0.004, -4.655], [-4.858, 3.248, -4.68], [-1.62, 0.003, -4.655], [-1.62, 3.248, -4.681], [-11.337, -0.002, -4.648], [-11.334, 3.244, -4.681], [-8.096, -0.002, -4.648], [-8.098, 3.244, -4.681], [-6.478, 2.62, -3.74], [-6.478, 0.64, -3.74], [-3.239, 2.62, -3.74], [-3.239, 0.64, -3.74], [0.0, 2.62, -3.74], [0.0, 0.64, -3.74], [-9.716, 2.62, -3.74], [-9.716, 0.64, -3.74], [-3.239, 0.008, -1.87], [-3.239, 3.253, -1.87], [0.0, 0.008, -1.87], [0.0, 3.253, -1.87], [-9.716, 0.008, -1.87], [-9.716, 3.253, -1.87], [-6.478, 0.008, -1.87], [-6.478, 3.253, -1.87], [-4.858, 2.62, -0.935], [-4.858, 0.64, -0.935], [-1.619, 2.62, -0.935], [-1.619, 0.64, -0.935], [-11.336, 2.62, -0.935], [-11.336, 0.64, -0.935], [-8.097, 2.62, -0.935], [-8.097, 0.64, -0.935], [-1.619, 0.008, 0.935], [-1.619, 3.253, 0.935], [-11.336, 0.008, 0.935], [-11.336, 3.253, 0.935], [-8.097, 0.008, 0.935], [-8.097, 3.253, 0.935], [-4.858, 0.008, 0.935], [-4.858, 3.253, 0.935], [-3.239, 2.62, 1.87], [-3.239, 0.64, 1.87], [0.0, 2.62, 1.87], [0.0, 0.64, 1.87], [-9.716, 2.62, 1.87], [-9.716, 0.64, 1.87], [-6.478, 2.62, 1.87], [-6.478, 0.64, 1.87], [0.0, 0.008, 3.74], [0.0, 3.253, 3.74], [-9.716, 0.008, 3.74], [-9.716, 3.253, 3.74], [-6.478, 0.008, 3.74], [-6.478, 3.253, 3.74], [-3.239, 0.008, 3.74], [-3.239, 3.253, 3.74], [-1.619, 2.618, 4.656], [-1.62, 0.638, 4.679], [-11.337, 2.613, 4.65], [-11.335, 0.633, 4.68], [-8.095, 2.613, 4.65], [-8.098, 0.633, 4.68], [-4.858, 2.618, 4.656], [-4.858, 0.637, 4.679], [-11.337, 5.219, 6.54], [-8.098, 5.218, 6.541], [-1.626, 5.235, 6.544], [-4.852, 5.235, 6.544], [-8.093, 3.238, 6.525], [-1.616, 3.254, 6.53], [-4.858, 3.254, 6.529], [-11.338, 3.239, 6.525], [-9.716, 2.584, 7.399], [-6.472, 2.602, 7.43], [-3.237, 2.622, 7.43], [-0.003, 2.604, 7.433], [-12.953, 0.627, 7.483], [-6.481, 0.625, 7.482], [-3.239, 0.646, 7.497], [-9.717, 0.608, 7.5], [-9.717, 3.218, 9.28], [-3.236, 3.307, 9.294], [-6.489, 3.244, 9.308], [-12.941, 3.246, 9.312], [-0.013, 5.228, 9.345], [-6.468, 5.226, 9.345], [-9.72, 5.2, 9.364], [-3.239, 0.067, 9.384], [-8.116, 2.592, 10.208], [-11.314, 2.596, 10.218], [-1.634, 2.691, 10.244], [-4.841, 2.692, 10.243], [-4.885, 0.702, 10.278], [-1.595, 0.702, 10.281], [-8.093, 0.584, 10.32], [-11.344, 0.585, 10.324], [-11.827, 5.053, 12.193], [-7.641, 5.056, 12.196], [-5.363, 1.093, 12.25], [-1.145, 1.09, 12.259], [-9.73, 3.663, 12.347], [-3.262, 4.98, 12.378], [-9.736, 1.191, 12.361], [-3.254, 2.494, 12.411], [-1.075, 3.742, 12.446], [-5.436, 3.719, 12.443], [-7.528, 2.46, 12.527], [-11.936, 2.482, 12.531], [-6.109, 5.085, 14.346], [-10.408, 5.051, 14.352], [-12.584, 1.08, 14.376], [-3.925, 1.116, 14.385], [-1.778, 5.068, 14.408], [-8.236, 3.792, 14.4], [-1.744, 2.403, 14.404], [-8.255, 1.103, 14.41], [-12.554, 3.803, 14.436], [-6.051, 2.394, 14.439], [-3.922, 3.75, 14.446], [-10.388, 2.43, 14.442], [-2.429, 1.132, 16.463], [-2.414, 3.738, 16.452], [-4.574, 2.431, 16.466], [-6.749, 1.123, 16.467], [-4.592, 5.057, 16.453], [-6.732, 3.749, 16.431], [-8.889, 2.444, 16.45], [-11.068, 1.119, 16.446], [-8.911, 5.049, 16.458], [-11.054, 3.751, 16.454], [-0.253, 2.436, 16.44], [-0.275, 5.056, 16.482], [-3.08, 2.433, 18.516], [-3.083, 5.051, 18.507], [-5.242, 3.744, 18.502], [-7.398, 2.438, 18.508], [-5.24, 1.13, 18.514], [-7.401, 5.046, 18.501], [-9.559, 3.749, 18.508], [-11.718, 2.436, 18.5], [-9.559, 1.129, 18.5], [-11.718, 5.05, 18.518], [-0.922, 3.742, 18.517], [-0.922, 1.136, 18.51], [-3.732, 3.736, 20.548], [-3.749, 1.135, 20.585], [-5.907, 5.045, 20.552], [-8.052, 3.745, 20.553], [-5.888, 2.444, 20.561], [-8.067, 1.125, 20.564], [-10.227, 5.05, 20.577], [-12.368, 3.732, 20.57], [-10.206, 2.443, 20.534], [-12.382, 1.138, 20.564], [-1.591, 5.057, 20.566], [-1.57, 2.437, 20.559]]}, "structure_relaxed_in_r2scan": {"lattice_angstrom": [[0.0, 5.226, 0.0], [-12.955, 0.0, 0.0], [-3.945, 0.004, 37.047]], "species": ["Cu", "Cu", "Cu", "Cu", "Cu", "Cu", "Cu", "Cu", "Cu", "Cu", "Cu", "Cu", "Cu", "Cu", "Cu", "Cu", "Cu", "Cu", "Cu", "Cu", "Cu", "Cu", "Cu", "Cu", "O", "O", "O", "O", "Zn", "Zn", "Zn", "Zn", "Zn", "Zn", "Zn", "Zn", "O", "O", "O", "O", "O", "O", "O", "O", "Zn", "Zn", "Zn", "Zn", "O", "O", "O", "O", "Zn", "Zn", "Zn", "Zn", "Zn", "O", "Zn", "O", "Zn", "O", "Zn", "O", "Zn", "O", "Zn", "O", "Zn", "O", "Zn", "O", "Zn", "O", "Zn", "O", "Zn", "O", "Zn", "O", "Zn", "O", "Zn", "O", "Zn", "O", "Zn", "O", "Zn", "O", "Zn", "O", "Zn", "O", "Zn", "O", "Zn", "O", "Zn", "O", "Zn", "O", "Zn", "O", "Zn", "O", "Zn", "O", "Zn", "O", "Zn", "O", "Zn", "O", "Zn", "O", "Zn", "O", "Zn", "O", "Zn", "Zn", "Zn", "Zn", "O", "O", "O", "O", "Zn", "Zn", "Zn", "Zn", "O", "O", "O", "O", "O", "O", "O", "O", "Zn", "Zn", "Zn", "Zn", "Zn", "Zn", "Zn", "Zn", "O", "O", "O", "O", "Cu", "Cu", "Cu", "Cu", "Cu", "Cu", "Cu", "Cu", "Cu", "Cu", "Cu", "Cu", "Cu", "Cu", "Cu", "Cu", "Cu", "Cu", "Cu", "Cu", "Cu", "Cu", "Cu", "Cu", "Cu", "Cu", "Cu", "Cu", "Cu", "Cu", "Cu", "Cu", "Cu", "Cu", "Cu", "Cu", "Cu", "Cu", "Cu", "Cu", "Cu", "Cu", "Cu", "Cu", "Cu", "Cu", "Cu", "Cu", "Cu", "Cu", "Cu", "Cu", "Cu", "Cu", "Cu", "Cu", "Cu", "Cu", "Cu", "Cu"], "cartesian_positions_angstrom": [[-2.581, 1.135, -14.464], [-9.07, 5.039, -14.458], [-0.457, 5.006, -14.446], [-6.911, 1.187, -14.445], [-11.213, 3.717, -14.418], [-4.765, 5.018, -14.414], [-11.228, 1.173, -14.414], [-4.735, 2.448, -14.423], [-2.591, 3.732, -14.404], [-6.888, 3.693, -14.39], [-9.062, 2.437, -14.367], [-0.407, 2.466, -14.363], [-7.52, 5.092, -12.538], [-11.931, 5.074, -12.53], [-1.072, 1.111, -12.447], [-5.423, 1.13, -12.446], [-3.247, 5.109, -12.414], [-3.235, 2.372, -12.408], [-9.715, 3.802, -12.378], [-9.726, 1.047, -12.36], [-5.353, 3.708, -12.281], [-1.129, 3.712, -12.269], [-11.812, 2.432, -12.209], [-7.62, 2.429, -12.198], [-11.338, 3.208, -10.306], [-8.095, 3.205, -10.302], [-4.886, 3.314, -10.269], [-1.596, 3.318, -10.263], [-4.847, 0.072, -10.264], [-1.638, 0.075, -10.257], [-11.31, 5.214, -10.228], [-8.126, 5.211, -10.23], [-3.242, 2.671, -9.402], [-9.718, 2.586, -9.369], [-6.47, 2.61, -9.357], [-0.008, 2.614, -9.358], [-12.944, 0.632, -9.308], [-6.492, 0.628, -9.309], [-3.244, 0.688, -9.291], [-9.718, 0.608, -9.267], [-9.717, 3.22, -7.485], [-3.24, 3.254, -7.492], [-12.953, 3.237, -7.474], [-6.481, 3.236, -7.474], [-0.006, 5.213, -7.447], [-6.474, 5.212, -7.448], [-3.241, 5.229, -7.445], [-9.717, 5.194, -7.408], [-11.342, 0.623, -6.519], [-1.619, 0.637, -6.525], [-8.092, 0.622, -6.519], [-4.861, 0.636, -6.524], [-1.627, 2.616, -6.553], [-4.852, 2.616, -6.552], [-11.338, 2.6, -6.545], [-8.096, 2.6, -6.545], [-4.858, 0.002, -4.664], [-4.858, 3.248, -4.674], [-1.62, 0.002, -4.664], [-1.62, 3.248, -4.675], [-11.338, -0.003, -4.657], [-11.335, 3.244, -4.673], [-8.095, -0.003, -4.657], [-8.098, 3.244, -4.673], [-6.478, 2.62, -3.74], [-6.478, 0.64, -3.74], [-3.239, 2.62, -3.74], [-3.239, 0.64, -3.74], [0.0, 2.62, -3.74], [0.0, 0.64, -3.74], [-9.716, 2.62, -3.74], [-9.716, 0.64, -3.74], [-3.239, 0.008, -1.87], [-3.239, 3.253, -1.87], [0.0, 0.008, -1.87], [0.0, 3.253, -1.87], [-9.716, 0.008, -1.87], [-9.716, 3.253, -1.87], [-6.478, 0.008, -1.87], [-6.478, 3.253, -1.87], [-4.858, 2.62, -0.935], [-4.858, 0.64, -0.935], [-1.619, 2.62, -0.935], [-1.619, 0.64, -0.935], [-11.336, 2.62, -0.935], [-11.336, 0.64, -0.935], [-8.097, 2.62, -0.935], [-8.097, 0.64, -0.935], [-1.619, 0.008, 0.935], [-1.619, 3.253, 0.935], [-11.336, 0.008, 0.935], [-11.336, 3.253, 0.935], [-8.097, 0.008, 0.935], [-8.097, 3.253, 0.935], [-4.858, 0.008, 0.935], [-4.858, 3.253, 0.935], [-3.239, 2.62, 1.87], [-3.239, 0.64, 1.87], [0.0, 2.62, 1.87], [0.0, 0.64, 1.87], [-9.716, 2.62, 1.87], [-9.716, 0.64, 1.87], [-6.478, 2.62, 1.87], [-6.478, 0.64, 1.87], [0.0, 0.008, 3.74], [0.0, 3.253, 3.74], [-9.716, 0.008, 3.74], [-9.716, 3.253, 3.74], [-6.478, 0.008, 3.74], [-6.478, 3.253, 3.74], [-3.239, 0.008, 3.74], [-3.239, 3.253, 3.74], [-1.619, 2.616, 4.664], [-1.62, 0.636, 4.673], [-11.338, 2.611, 4.656], [-11.335, 0.633, 4.671], [-8.095, 2.611, 4.656], [-8.098, 0.633, 4.671], [-4.858, 2.616, 4.663], [-4.858, 0.636, 4.673], [-11.338, 5.216, 6.543], [-8.096, 5.217, 6.544], [-1.626, 5.233, 6.551], [-4.851, 5.233, 6.551], [-8.092, 3.239, 6.517], [-1.616, 3.253, 6.523], [-4.858, 3.253, 6.522], [-11.341, 3.239, 6.517], [-9.717, 2.585, 7.405], [-6.472, 2.604, 7.443], [-3.238, 2.621, 7.442], [-0.004, 2.604, 7.447], [-12.952, 0.628, 7.472], [-6.481, 0.629, 7.47], [-3.239, 0.646, 7.489], [-9.717, 0.612, 7.481], [-9.718, 3.228, 9.263], [-3.236, 3.308, 9.287], [-6.489, 3.251, 9.303], [-12.94, 3.248, 9.307], [-0.009, 5.23, 9.355], [-6.471, 5.232, 9.354], [-9.719, 5.205, 9.365], [-3.239, 0.065, 9.398], [-8.123, 2.607, 10.217], [-11.307, 2.608, 10.23], [-1.632, 2.693, 10.258], [-4.842, 2.695, 10.253], [-4.885, 0.711, 10.26], [-1.595, 0.71, 10.26], [-8.097, 0.602, 10.297], [-11.339, 0.601, 10.302], [-11.846, 5.046, 12.194], [-7.653, 5.051, 12.2], [-5.382, 1.108, 12.261], [-1.158, 1.099, 12.273], [-9.74, 3.665, 12.352], [-3.281, 4.991, 12.398], [-9.755, 1.194, 12.369], [-3.261, 2.502, 12.406], [-1.09, 3.752, 12.442], [-5.442, 3.727, 12.437], [-7.539, 2.465, 12.525], [-11.95, 2.485, 12.528], [-6.108, 5.084, 14.352], [-10.408, 5.054, 14.359], [-12.582, 1.086, 14.381], [-3.924, 1.125, 14.394], [-1.782, 5.067, 14.415], [-8.243, 3.792, 14.405], [-1.75, 2.41, 14.405], [-8.259, 1.109, 14.409], [-12.56, 3.805, 14.437], [-6.059, 2.399, 14.438], [-3.935, 3.753, 14.453], [-10.402, 2.432, 14.447], [-2.423, 1.136, 16.471], [-2.41, 3.739, 16.459], [-4.573, 2.433, 16.471], [-6.747, 1.126, 16.466], [-4.588, 5.06, 16.461], [-6.726, 3.75, 16.441], [-8.886, 2.447, 16.454], [-11.063, 1.121, 16.455], [-8.903, 5.05, 16.463], [-11.051, 3.754, 16.459], [-0.248, 2.439, 16.449], [-0.272, 5.056, 16.483], [-3.078, 2.435, 18.527], [-3.074, 5.053, 18.514], [-5.233, 3.745, 18.517], [-7.395, 2.44, 18.52], [-5.236, 1.132, 18.516], [-7.392, 5.048, 18.508], [-9.556, 3.75, 18.518], [-11.711, 2.438, 18.515], [-9.551, 1.13, 18.504], [-11.714, 5.051, 18.52], [-0.919, 3.743, 18.53], [-0.914, 1.137, 18.517], [-3.721, 3.738, 20.568], [-3.741, 1.136, 20.594], [-5.895, 5.045, 20.564], [-8.045, 3.747, 20.565], [-5.88, 2.446, 20.573], [-8.057, 1.125, 20.576], [-10.219, 5.051, 20.587], [-12.359, 3.733, 20.58], [-10.196, 2.442, 20.552], [-12.372, 1.141, 20.577], [-1.581, 5.059, 20.581], [-1.565, 2.437, 20.573]]}}, {"contact_face": "(100)", "contact_strains_percent": [3.3, 2.5], "area_angstrom2": 67.7, "formula": "Cu80O64Zn64", "electron_barrier_eV": 0.27, "hole_barrier_eV": 2.23, "interface_energy_J_per_m2": 1.57, "k_mesh": [6, 2, 1], "largest_force_eV_per_angstrom": 0.071, "relaxation_settled": true, "thickest_mixed_layer_angstrom": 0.0, "contact_atoms": 80, "contact_atoms_over_3.6_angstrom_from_the_semiconductors": 60, "structure_from_the_learned_potential": {"lattice_angstrom": [[0.0, 5.226, 0.0], [-12.955, 0.0, 0.0], [2.594, -1.312, 36.518]], "species": ["Cu", "Cu", "Cu", "Cu", "Cu", "Cu", "Cu", "Cu", "Cu", "Cu", "Cu", "Cu", "Cu", "Cu", "Cu", "Cu", "Cu", "Cu", "Cu", "Cu", "O", "Zn", "Zn", "O", "O", "Zn", "O", "Zn", "Zn", "Zn", "O", "O", "O", "O", "Zn", "Zn", "O", "O", "Zn", "Zn", "O", "O", "Zn", "Zn", "O", "O", "O", "O", "Zn", "Zn", "Zn", "Zn", "Zn", "O", "Zn", "O", "Zn", "O", "Zn", "O", "Zn", "O", "Zn", "O", "Zn", "O", "Zn", "O", "Zn", "O", "Zn", "O", "Zn", "O", "Zn", "O", "Zn", "O", "Zn", "O", "Zn", "O", "Zn", "O", "Zn", "O", "Zn", "O", "Zn", "O", "Zn", "O", "Zn", "O", "Zn", "O", "Zn", "O", "Zn", "O", "Zn", "O", "Zn", "O", "Zn", "O", "Zn", "O", "Zn", "O", "Zn", "O", "Zn", "O", "Zn", "O", "Zn", "Zn", "Zn", "Zn", "O", "O", "O", "O", "Zn", "Zn", "O", "O", "Zn", "Zn", "O", "O", "Zn", "Zn", "O", "O", "O", "O", "Zn", "Zn", "Zn", "O", "Zn", "O", "O", "Zn", "Zn", "O", "Cu", "Cu", "Cu", "Cu", "Cu", "Cu", "Cu", "Cu", "Cu", "Cu", "Cu", "Cu", "Cu", "Cu", "Cu", "Cu", "Cu", "Cu", "Cu", "Cu", "Cu", "Cu", "Cu", "Cu", "Cu", "Cu", "Cu", "Cu", "Cu", "Cu", "Cu", "Cu", "Cu", "Cu", "Cu", "Cu", "Cu", "Cu", "Cu", "Cu", "Cu", "Cu", "Cu", "Cu", "Cu", "Cu", "Cu", "Cu", "Cu", "Cu", "Cu", "Cu", "Cu", "Cu", "Cu", "Cu", "Cu", "Cu", "Cu", "Cu"], "cartesian_positions_angstrom": [[-3.534, 2.203, -14.002], [-6.139, 2.203, -13.999], [-0.937, 2.165, -13.973], [-8.738, 2.162, -13.966], [-3.54, 4.661, -13.978], [-6.134, 4.663, -13.976], [-11.314, 2.129, -13.951], [-8.728, 4.688, -13.951], [-0.946, 4.683, -13.956], [-11.315, 4.719, -13.936], [-4.834, 0.836, -12.462], [-2.295, 0.826, -12.423], [-7.376, 0.829, -12.415], [-12.666, 0.806, -12.317], [-9.968, 0.805, -12.308], [-10.058, 3.416, -12.187], [-12.569, 3.416, -12.187], [-2.183, 3.406, -12.172], [-7.491, 3.41, -12.173], [-4.839, 3.42, -12.174], [-11.339, 3.263, -10.365], [-11.336, 5.251, -10.315], [-8.157, 5.23, -10.241], [-8.087, 3.258, -10.25], [-1.634, 3.257, -10.242], [-1.567, 5.229, -10.233], [-4.859, 3.245, -10.201], [-4.861, 5.207, -10.144], [-9.731, 2.612, -9.369], [-12.944, 2.612, -9.367], [-6.513, 0.62, -9.318], [-12.922, 0.637, -9.312], [-9.752, 0.638, -9.312], [-3.211, 0.621, -9.315], [-6.487, 2.597, -9.324], [-3.234, 2.597, -9.32], [-9.725, 3.232, -7.504], [-12.946, 3.232, -7.502], [-9.728, 5.208, -7.43], [-12.945, 5.208, -7.43], [-6.483, 3.229, -7.462], [-3.235, 3.229, -7.458], [-6.491, 5.204, -7.425], [-3.229, 5.204, -7.422], [-4.86, 0.62, -6.541], [-1.609, 0.626, -6.533], [-8.109, 0.626, -6.533], [-11.336, 0.628, -6.525], [-11.335, 2.608, -6.539], [-8.111, 2.607, -6.537], [-1.605, 2.607, -6.536], [-4.86, 2.603, -6.527], [-4.858, 0.003, -4.656], [-4.858, 3.249, -4.672], [-1.619, 0.002, -4.653], [-1.617, 3.248, -4.678], [-11.336, 0.002, -4.65], [-11.335, 3.248, -4.681], [-8.098, 0.002, -4.653], [-8.099, 3.248, -4.679], [-6.478, 2.62, -3.74], [-6.478, 0.64, -3.74], [-3.239, 2.62, -3.74], [-3.239, 0.64, -3.74], [0.0, 2.62, -3.74], [0.0, 0.64, -3.74], [-9.716, 2.62, -3.74], [-9.716, 0.64, -3.74], [-3.239, 0.008, -1.87], [-3.239, 3.253, -1.87], [0.0, 0.008, -1.87], [0.0, 3.253, -1.87], [-9.716, 0.008, -1.87], [-9.716, 3.253, -1.87], [-6.478, 0.008, -1.87], [-6.478, 3.253, -1.87], [-4.858, 2.62, -0.935], [-4.858, 0.64, -0.935], [-1.619, 2.62, -0.935], [-1.619, 0.64, -0.935], [-11.336, 2.62, -0.935], [-11.336, 0.64, -0.935], [-8.097, 2.62, -0.935], [-8.097, 0.64, -0.935], [-1.619, 0.008, 0.935], [-1.619, 3.253, 0.935], [-11.336, 0.008, 0.935], [-11.336, 3.253, 0.935], [-8.097, 0.008, 0.935], [-8.097, 3.253, 0.935], [-4.858, 0.008, 0.935], [-4.858, 3.253, 0.935], [-3.239, 2.62, 1.87], [-3.239, 0.64, 1.87], [0.0, 2.62, 1.87], [0.0, 0.64, 1.87], [-9.716, 2.62, 1.87], [-9.716, 0.64, 1.87], [-6.478, 2.62, 1.87], [-6.478, 0.64, 1.87], [0.0, 0.008, 3.74], [0.0, 3.253, 3.74], [-9.716, 0.008, 3.74], [-9.716, 3.253, 3.74], [-6.478, 0.008, 3.74], [-6.478, 3.253, 3.74], [-3.239, 0.008, 3.74], [-3.239, 3.253, 3.74], [-1.62, 2.617, 4.655], [-1.622, 0.637, 4.678], [-11.336, 2.618, 4.658], [-11.336, 0.638, 4.672], [-8.096, 2.617, 4.654], [-8.095, 0.637, 4.677], [-4.858, 2.617, 4.651], [-4.858, 0.637, 4.68], [-11.337, 5.223, 6.528], [-8.082, 5.226, 6.536], [-1.634, 5.227, 6.538], [-4.857, 5.226, 6.538], [-4.855, 3.247, 6.525], [-1.629, 3.245, 6.533], [-8.083, 3.244, 6.533], [-11.335, 3.24, 6.541], [-9.704, 2.6, 7.424], [-0.01, 2.6, 7.428], [-9.712, 0.625, 7.457], [-0.005, 0.625, 7.461], [-6.464, 2.603, 7.431], [-3.246, 2.604, 7.432], [-6.468, 0.627, 7.5], [-3.248, 0.628, 7.504], [-9.709, 5.223, 9.319], [-0.008, 5.223, 9.324], [-9.683, 3.247, 9.314], [-3.269, 3.262, 9.311], [-6.438, 3.26, 9.311], [-0.03, 3.247, 9.318], [-6.464, 5.236, 9.366], [-3.252, 5.237, 9.37], [-11.333, 2.612, 10.148], [-11.334, 0.649, 10.198], [-8.038, 2.63, 10.232], [-8.108, 0.658, 10.24], [-1.608, 0.66, 10.249], [-1.673, 2.633, 10.243], [-4.852, 2.651, 10.315], [-4.861, 0.662, 10.365], [-11.316, 0.798, 12.17], [-8.658, 0.788, 12.168], [-1.011, 0.79, 12.172], [-6.085, 0.796, 12.183], [-3.574, 0.8, 12.189], [-3.485, 3.416, 12.309], [-6.187, 3.417, 12.313], [-0.896, 3.436, 12.421], [-8.774, 3.436, 12.422], [-11.313, 3.443, 12.468], [-4.833, 2.102, 13.935], [-2.247, 2.07, 13.956], [-7.419, 2.066, 13.951], [-4.832, 4.737, 13.951], [-10.014, 2.041, 13.976], [-12.61, 2.042, 13.979], [-7.411, 4.774, 13.969], [-2.256, 4.771, 13.972], [-12.614, 4.812, 14.003], [-10.01, 4.812, 14.001], [-8.702, 0.821, 15.73], [-6.114, 0.818, 15.699], [-3.551, 0.818, 15.702], [-0.964, 0.821, 15.735], [-11.311, 0.823, 15.749], [-8.714, 3.419, 15.658], [-6.127, 3.417, 15.666], [-3.541, 3.418, 15.671], [-0.953, 3.42, 15.665], [-11.311, 3.422, 15.663], [-7.418, 4.723, 17.396], [-4.837, 4.725, 17.401], [-2.251, 4.724, 17.402], [-12.608, 4.721, 17.401], [-10.009, 4.72, 17.398], [-7.417, 2.126, 17.411], [-4.835, 2.124, 17.417], [-2.251, 2.128, 17.419], [-12.61, 2.133, 17.416], [-10.01, 2.132, 17.411], [-6.136, 3.436, 19.114], [-3.545, 3.442, 19.114], [-0.946, 3.443, 19.11], [-11.302, 3.437, 19.109], [-8.716, 3.433, 19.109], [-6.136, 0.801, 19.115], [-3.545, 0.798, 19.114], [-0.944, 0.799, 19.11], [-11.303, 0.802, 19.108], [-8.718, 0.803, 19.11], [-4.851, 2.124, 20.79], [-2.243, 2.126, 20.77], [-12.59, 2.125, 20.782], [-10.0, 2.121, 20.815], [-7.437, 2.121, 20.82], [-4.84, 4.729, 20.86], [-2.243, 4.731, 20.856], [-12.6, 4.728, 20.855], [-10.013, 4.725, 20.849], [-7.427, 4.725, 20.852]]}, "structure_relaxed_in_r2scan": {"lattice_angstrom": [[0.0, 5.226, 0.0], [-12.955, 0.0, 0.0], [2.594, -1.305, 36.556]], "species": ["Cu", "Cu", "Cu", "Cu", "Cu", "Cu", "Cu", "Cu", "Cu", "Cu", "Cu", "Cu", "Cu", "Cu", "Cu", "Cu", "Cu", "Cu", "Cu", "Cu", "O", "Zn", "Zn", "O", "O", "Zn", "O", "Zn", "Zn", "Zn", "O", "O", "O", "O", "Zn", "Zn", "O", "O", "Zn", "Zn", "O", "O", "Zn", "Zn", "O", "O", "O", "O", "Zn", "Zn", "Zn", "Zn", "Zn", "O", "Zn", "O", "Zn", "O", "Zn", "O", "Zn", "O", "Zn", "O", "Zn", "O", "Zn", "O", "Zn", "O", "Zn", "O", "Zn", "O", "Zn", "O", "Zn", "O", "Zn", "O", "Zn", "O", "Zn", "O", "Zn", "O", "Zn", "O", "Zn", "O", "Zn", "O", "Zn", "O", "Zn", "O", "Zn", "O", "Zn", "O", "Zn", "O", "Zn", "O", "Zn", "O", "Zn", "O", "Zn", "O", "Zn", "O", "Zn", "O", "Zn", "O", "Zn", "Zn", "Zn", "Zn", "O", "O", "O", "O", "Zn", "Zn", "O", "O", "Zn", "Zn", "O", "O", "Zn", "Zn", "O", "O", "O", "O", "Zn", "Zn", "Zn", "O", "Zn", "O", "O", "Zn", "Zn", "O", "Cu", "Cu", "Cu", "Cu", "Cu", "Cu", "Cu", "Cu", "Cu", "Cu", "Cu", "Cu", "Cu", "Cu", "Cu", "Cu", "Cu", "Cu", "Cu", "Cu", "Cu", "Cu", "Cu", "Cu", "Cu", "Cu", "Cu", "Cu", "Cu", "Cu", "Cu", "Cu", "Cu", "Cu", "Cu", "Cu", "Cu", "Cu", "Cu", "Cu", "Cu", "Cu", "Cu", "Cu", "Cu", "Cu", "Cu", "Cu", "Cu", "Cu", "Cu", "Cu", "Cu", "Cu", "Cu", "Cu", "Cu", "Cu", "Cu", "Cu"], "cartesian_positions_angstrom": [[-3.531, 2.198, -14.009], [-6.143, 2.196, -14.005], [-0.93, 2.162, -13.992], [-8.746, 2.158, -13.985], [-3.536, 4.653, -13.982], [-6.135, 4.654, -13.979], [-11.315, 2.124, -13.97], [-8.732, 4.675, -13.97], [-0.944, 4.673, -13.975], [-11.317, 4.703, -13.962], [-4.834, 0.832, -12.475], [-2.283, 0.827, -12.444], [-7.389, 0.824, -12.439], [-12.662, 0.795, -12.342], [-9.975, 0.791, -12.336], [-10.063, 3.407, -12.195], [-12.566, 3.406, -12.193], [-2.173, 3.404, -12.168], [-7.502, 3.405, -12.169], [-4.838, 3.41, -12.167], [-11.336, 3.301, -10.348], [-11.335, 5.289, -10.34], [-8.159, 5.261, -10.264], [-8.088, 3.294, -10.224], [-1.63, 3.297, -10.216], [-1.563, 5.263, -10.256], [-4.859, 3.281, -10.177], [-4.862, 5.237, -10.163], [-9.733, 2.627, -9.376], [-12.939, 2.628, -9.375], [-6.514, 0.639, -9.31], [-12.92, 0.655, -9.301], [-9.752, 0.654, -9.3], [-3.21, 0.64, -9.308], [-6.488, 2.614, -9.33], [-3.231, 2.615, -9.328], [-9.726, 3.24, -7.488], [-12.946, 3.24, -7.486], [-9.728, 5.214, -7.445], [-12.944, 5.214, -7.446], [-6.483, 3.239, -7.446], [-3.235, 3.24, -7.443], [-6.492, 5.212, -7.442], [-3.228, 5.212, -7.44], [-4.86, 0.627, -6.536], [-1.608, 0.631, -6.527], [-8.109, 0.631, -6.526], [-11.336, 0.633, -6.517], [-11.336, 2.609, -6.543], [-8.112, 2.611, -6.542], [-1.606, 2.611, -6.542], [-4.859, 2.608, -6.533], [-4.858, 0.002, -4.667], [-4.858, 3.25, -4.663], [-1.619, 0.001, -4.663], [-1.617, 3.248, -4.67], [-11.336, 0.0, -4.657], [-11.336, 3.248, -4.672], [-8.097, 0.001, -4.662], [-8.1, 3.248, -4.67], [-6.478, 2.62, -3.74], [-6.478, 0.64, -3.74], [-3.239, 2.62, -3.74], [-3.239, 0.64, -3.74], [0.0, 2.62, -3.74], [0.0, 0.64, -3.74], [-9.716, 2.62, -3.74], [-9.716, 0.64, -3.74], [-3.239, 0.008, -1.87], [-3.239, 3.253, -1.87], [0.0, 0.008, -1.87], [0.0, 3.253, -1.87], [-9.716, 0.008, -1.87], [-9.716, 3.253, -1.87], [-6.478, 0.008, -1.87], [-6.478, 3.253, -1.87], [-4.858, 2.62, -0.935], [-4.858, 0.64, -0.935], [-1.619, 2.62, -0.935], [-1.619, 0.64, -0.935], [-11.336, 2.62, -0.935], [-11.336, 0.64, -0.935], [-8.097, 2.62, -0.935], [-8.097, 0.64, -0.935], [-1.619, 0.008, 0.935], [-1.619, 3.253, 0.935], [-11.336, 0.008, 0.935], [-11.336, 3.253, 0.935], [-8.097, 0.008, 0.935], [-8.097, 3.253, 0.935], [-4.858, 0.008, 0.935], [-4.858, 3.253, 0.935], [-3.239, 2.62, 1.87], [-3.239, 0.64, 1.87], [0.0, 2.62, 1.87], [0.0, 0.64, 1.87], [-9.716, 2.62, 1.87], [-9.716, 0.64, 1.87], [-6.478, 2.62, 1.87], [-6.478, 0.64, 1.87], [0.0, 0.008, 3.74], [0.0, 3.253, 3.74], [-9.716, 0.008, 3.74], [-9.716, 3.253, 3.74], [-6.478, 0.008, 3.74], [-6.478, 3.253, 3.74], [-3.239, 0.008, 3.74], [-3.239, 3.253, 3.74], [-1.62, 2.615, 4.662], [-1.622, 0.636, 4.669], [-11.336, 2.616, 4.666], [-11.336, 0.638, 4.662], [-8.096, 2.615, 4.662], [-8.094, 0.637, 4.668], [-4.858, 2.614, 4.657], [-4.858, 0.636, 4.67], [-11.336, 5.225, 6.532], [-8.082, 5.227, 6.541], [-1.633, 5.227, 6.542], [-4.857, 5.225, 6.541], [-4.856, 3.249, 6.516], [-1.63, 3.248, 6.525], [-8.084, 3.248, 6.526], [-11.336, 3.244, 6.535], [-9.704, 2.603, 7.438], [-0.012, 2.603, 7.44], [-9.712, 0.631, 7.441], [-0.004, 0.631, 7.443], [-6.464, 2.605, 7.443], [-3.248, 2.605, 7.443], [-6.467, 0.631, 7.483], [-3.247, 0.631, 7.486], [-9.707, 5.232, 9.325], [-0.008, 5.232, 9.328], [-9.684, 3.259, 9.305], [-3.27, 3.272, 9.297], [-6.437, 3.272, 9.298], [-0.032, 3.258, 9.306], [-6.46, 5.244, 9.37], [-3.253, 5.244, 9.373], [-11.336, 2.631, 10.159], [-11.334, 0.676, 10.172], [-8.036, 2.654, 10.249], [-8.106, 0.688, 10.21], [-1.608, 0.687, 10.218], [-1.677, 2.654, 10.259], [-4.852, 2.678, 10.335], [-4.857, 0.69, 10.344], [-11.318, 0.799, 12.16], [-8.649, 0.795, 12.159], [-1.024, 0.796, 12.163], [-6.081, 0.796, 12.184], [-3.578, 0.797, 12.19], [-3.489, 3.406, 12.327], [-6.18, 3.409, 12.332], [-0.907, 3.438, 12.431], [-8.761, 3.441, 12.435], [-11.313, 3.445, 12.469], [-4.833, 2.094, 13.952], [-2.25, 2.066, 13.967], [-7.418, 2.063, 13.961], [-4.831, 4.736, 13.957], [-10.014, 2.042, 13.971], [-12.612, 2.043, 13.974], [-7.403, 4.775, 13.974], [-2.264, 4.772, 13.978], [-12.621, 4.81, 13.997], [-10.009, 4.812, 13.994], [-8.707, 0.814, 15.725], [-6.117, 0.811, 15.703], [-3.55, 0.812, 15.709], [-0.962, 0.816, 15.735], [-11.312, 0.819, 15.741], [-8.716, 3.421, 15.662], [-6.128, 3.417, 15.676], [-3.541, 3.416, 15.682], [-0.952, 3.42, 15.671], [-11.311, 3.423, 15.66], [-7.42, 4.723, 17.403], [-4.838, 4.724, 17.41], [-2.251, 4.723, 17.41], [-12.608, 4.72, 17.406], [-10.01, 4.72, 17.401], [-7.417, 2.121, 17.413], [-4.836, 2.119, 17.425], [-2.253, 2.124, 17.427], [-12.612, 2.13, 17.42], [-10.009, 2.129, 17.41], [-6.137, 3.432, 19.128], [-3.547, 3.44, 19.132], [-0.946, 3.441, 19.127], [-11.302, 3.432, 19.122], [-8.717, 3.429, 19.12], [-6.136, 0.799, 19.137], [-3.544, 0.796, 19.139], [-0.944, 0.798, 19.131], [-11.304, 0.802, 19.124], [-8.719, 0.802, 19.126], [-4.848, 2.124, 20.814], [-2.244, 2.126, 20.799], [-12.594, 2.123, 20.806], [-10.004, 2.119, 20.83], [-7.437, 2.119, 20.836], [-4.84, 4.724, 20.885], [-2.243, 4.728, 20.886], [-12.602, 4.725, 20.876], [-10.014, 4.721, 20.863], [-7.428, 4.72, 20.869]]}}, {"contact_face": "(100)", "contact_strains_percent": [3.3, -4.0], "area_angstrom2": 50.8, "formula": "Cu64O48Zn48", "electron_barrier_eV": 0.31, "hole_barrier_eV": 2.19, "interface_energy_J_per_m2": 1.6, "k_mesh": [6, 4, 1], "largest_force_eV_per_angstrom": 0.101, "relaxation_settled": true, "thickest_mixed_layer_angstrom": 0.0, "contact_atoms": 64, "contact_atoms_over_3.6_angstrom_from_the_semiconductors": 48, "structure_from_the_learned_potential": {"lattice_angstrom": [[0.0, 5.226, 0.0], [-9.716, 0.0, 0.0], [2.877, -1.318, 37.147]], "species": ["Cu", "Cu", "Cu", "Cu", "Cu", "Cu", "Cu", "Cu", "Cu", "Cu", "Cu", "Cu", "Cu", "Cu", "Cu", "Cu", "O", "Zn", "O", "Zn", "O", "Zn", "Zn", "O", "O", "Zn", "O", "Zn", "O", "O", "O", "Zn", "Zn", "Zn", "O", "O", "O", "Zn", "Zn", "Zn", "Zn", "O", "Zn", "O", "Zn", "O", "Zn", "O", "Zn", "O", "Zn", "O", "Zn", "O", "Zn", "O", "Zn", "O", "Zn", "O", "Zn", "O", "Zn", "O", "Zn", "O", "Zn", "O", "Zn", "O", "Zn", "O", "Zn", "O", "Zn", "O", "Zn", "O", "Zn", "O", "Zn", "O", "Zn", "O", "Zn", "O", "Zn", "O", "Zn", "Zn", "Zn", "O", "O", "O", "Zn", "Zn", "Zn", "O", "O", "O", "Zn", "O", "O", "O", "Zn", "Zn", "Zn", "O", "Zn", "O", "Zn", "O", "Cu", "Cu", "Cu", "Cu", "Cu", "Cu", "Cu", "Cu", "Cu", "Cu", "Cu", "Cu", "Cu", "Cu", "Cu", "Cu", "Cu", "Cu", "Cu", "Cu", "Cu", "Cu", "Cu", "Cu", "Cu", "Cu", "Cu", "Cu", "Cu", "Cu", "Cu", "Cu", "Cu", "Cu", "Cu", "Cu", "Cu", "Cu", "Cu", "Cu", "Cu", "Cu", "Cu", "Cu", "Cu", "Cu", "Cu", "Cu"], "cartesian_positions_angstrom": [[-0.33, 2.177, -14.096], [-2.771, 2.175, -14.093], [-5.194, 4.686, -14.079], [-7.621, 4.675, -14.08], [-7.614, 2.133, -14.081], [-0.334, 4.638, -14.084], [-5.199, 2.128, -14.078], [-2.767, 4.644, -14.08], [-1.547, 0.81, -12.483], [-8.862, 0.797, -12.439], [-3.953, 0.801, -12.416], [-6.415, 0.775, -12.327], [-6.4, 3.411, -12.267], [-4.009, 3.397, -12.207], [-8.802, 3.385, -12.2], [-1.552, 3.399, -12.19], [-4.848, 3.262, -10.314], [-4.893, 5.243, -10.274], [-8.115, 3.262, -10.282], [-8.063, 5.239, -10.254], [-1.619, 3.253, -10.208], [-1.626, 5.216, -10.16], [-6.476, 2.619, -9.377], [-3.27, 0.627, -9.317], [-9.696, 0.626, -9.314], [-3.256, 2.604, -9.34], [-6.475, 0.643, -9.3], [-9.708, 2.602, -9.327], [-6.476, 3.234, -7.504], [-3.246, 3.233, -7.478], [-9.712, 3.234, -7.467], [-3.25, 5.208, -7.429], [-9.71, 5.208, -7.427], [-6.477, 5.208, -7.424], [-1.622, 0.628, -6.542], [-8.094, 0.631, -6.529], [-4.862, 0.631, -6.527], [-8.087, 2.612, -6.537], [-4.866, 2.612, -6.537], [-1.623, 2.611, -6.535], [-4.858, 0.001, -4.65], [-4.859, 3.248, -4.678], [-1.62, 0.003, -4.658], [-1.62, 3.249, -4.676], [-8.097, 0.002, -4.651], [-8.095, 3.248, -4.677], [-6.478, 2.62, -3.74], [-6.478, 0.64, -3.74], [-3.239, 2.62, -3.74], [-3.239, 0.64, -3.74], [0.0, 2.62, -3.74], [0.0, 0.64, -3.74], [-3.239, 0.008, -1.87], [-3.239, 3.253, -1.87], [0.0, 0.008, -1.87], [0.0, 3.253, -1.87], [-6.478, 0.008, -1.87], [-6.478, 3.253, -1.87], [-4.858, 2.62, -0.935], [-4.858, 0.64, -0.935], [-1.619, 2.62, -0.935], [-1.619, 0.64, -0.935], [-8.097, 2.62, -0.935], [-8.097, 0.64, -0.935], [-1.619, 0.008, 0.935], [-1.619, 3.253, 0.935], [-8.097, 0.008, 0.935], [-8.097, 3.253, 0.935], [-4.858, 0.008, 0.935], [-4.858, 3.253, 0.935], [-3.239, 2.62, 1.87], [-3.239, 0.64, 1.87], [0.0, 2.62, 1.87], [0.0, 0.64, 1.87], [-6.478, 2.62, 1.87], [-6.478, 0.64, 1.87], [0.0, 0.008, 3.74], [0.0, 3.253, 3.74], [-6.478, 0.008, 3.74], [-6.478, 3.253, 3.74], [-3.239, 0.008, 3.74], [-3.239, 3.253, 3.74], [-1.619, 2.617, 4.653], [-1.618, 0.637, 4.676], [-8.097, 2.616, 4.651], [-8.098, 0.637, 4.677], [-4.858, 2.618, 4.659], [-4.859, 0.638, 4.676], [-4.862, 5.23, 6.536], [-8.102, 5.23, 6.537], [-1.609, 5.231, 6.536], [-8.096, 3.25, 6.526], [-1.612, 3.25, 6.529], [-4.858, 3.247, 6.541], [-9.711, 2.604, 7.424], [-3.229, 2.605, 7.429], [-6.484, 2.604, 7.432], [-3.234, 0.63, 7.465], [-6.484, 0.629, 7.481], [-9.713, 0.629, 7.502], [-3.228, 5.227, 9.325], [-9.703, 3.266, 9.298], [-3.212, 3.251, 9.314], [-6.502, 3.253, 9.316], [-6.493, 5.23, 9.345], [-9.71, 5.242, 9.373], [-4.859, 2.621, 10.166], [-4.854, 0.656, 10.207], [-1.577, 2.638, 10.246], [-1.632, 0.661, 10.273], [-8.122, 2.645, 10.278], [-8.087, 0.661, 10.324], [-4.749, 0.777, 12.188], [-2.28, 0.761, 12.196], [-7.201, 0.778, 12.208], [-9.59, 0.783, 12.257], [-9.617, 3.381, 12.324], [-7.15, 3.407, 12.412], [-2.346, 3.404, 12.442], [-4.745, 3.418, 12.487], [-1.1, 2.049, 14.074], [-8.394, 4.731, 14.076], [-5.964, 2.025, 14.079], [-3.531, 2.016, 14.081], [-1.094, 4.739, 14.08], [-8.391, 2.067, 14.074], [-5.967, 4.78, 14.093], [-3.526, 4.784, 14.098], [-7.174, 3.398, 15.853], [-4.746, 3.398, 15.844], [-2.317, 3.394, 15.847], [-9.604, 3.394, 15.86], [-7.183, 0.794, 15.913], [-4.747, 0.796, 15.93], [-2.308, 0.792, 15.919], [-9.601, 0.79, 15.901], [-5.962, 2.108, 17.685], [-3.53, 2.107, 17.683], [-1.1, 2.103, 17.685], [-8.39, 2.103, 17.688], [-5.961, 4.695, 17.671], [-3.53, 4.692, 17.669], [-1.101, 4.695, 17.671], [-8.39, 4.697, 17.672], [-4.744, 0.774, 19.463], [-2.317, 0.774, 19.463], [-9.604, 0.772, 19.466], [-7.173, 0.772, 19.466], [-4.744, 3.41, 19.469], [-2.316, 3.41, 19.468], [-9.604, 3.414, 19.471], [-7.173, 3.415, 19.471], [-3.53, 4.702, 21.284], [-1.099, 4.704, 21.293], [-8.388, 4.704, 21.303], [-5.96, 4.703, 21.296], [-3.528, 2.09, 21.243], [-1.108, 2.093, 21.232], [-8.389, 2.095, 21.215], [-5.951, 2.092, 21.226]]}, "structure_relaxed_in_r2scan": {"lattice_angstrom": [[0.0, 5.226, 0.0], [-9.716, 0.0, 0.0], [2.873, -1.288, 37.148]], "species": ["Cu", "Cu", "Cu", "Cu", "Cu", "Cu", "Cu", "Cu", "Cu", "Cu", "Cu", "Cu", "Cu", "Cu", "Cu", "Cu", "O", "Zn", "O", "Zn", "O", "Zn", "Zn", "O", "O", "Zn", "O", "Zn", "O", "O", "O", "Zn", "Zn", "Zn", "O", "O", "O", "Zn", "Zn", "Zn", "Zn", "O", "Zn", "O", "Zn", "O", "Zn", "O", "Zn", "O", "Zn", "O", "Zn", "O", "Zn", "O", "Zn", "O", "Zn", "O", "Zn", "O", "Zn", "O", "Zn", "O", "Zn", "O", "Zn", "O", "Zn", "O", "Zn", "O", "Zn", "O", "Zn", "O", "Zn", "O", "Zn", "O", "Zn", "O", "Zn", "O", "Zn", "O", "Zn", "Zn", "Zn", "O", "O", "O", "Zn", "Zn", "Zn", "O", "O", "O", "Zn", "O", "O", "O", "Zn", "Zn", "Zn", "O", "Zn", "O", "Zn", "O", "Cu", "Cu", "Cu", "Cu", "Cu", "Cu", "Cu", "Cu", "Cu", "Cu", "Cu", "Cu", "Cu", "Cu", "Cu", "Cu", "Cu", "Cu", "Cu", "Cu", "Cu", "Cu", "Cu", "Cu", "Cu", "Cu", "Cu", "Cu", "Cu", "Cu", "Cu", "Cu", "Cu", "Cu", "Cu", "Cu", "Cu", "Cu", "Cu", "Cu", "Cu", "Cu", "Cu", "Cu", "Cu", "Cu", "Cu", "Cu"], "cartesian_positions_angstrom": [[-0.326, 2.166, -14.103], [-2.77, 2.161, -14.1], [-5.192, 4.666, -14.088], [-7.618, 4.659, -14.087], [-7.61, 2.121, -14.094], [-0.331, 4.629, -14.083], [-5.198, 2.114, -14.091], [-2.764, 4.633, -14.082], [-1.545, 0.81, -12.492], [-8.857, 0.799, -12.457], [-3.953, 0.794, -12.435], [-6.412, 0.764, -12.349], [-6.398, 3.392, -12.274], [-4.011, 3.383, -12.21], [-8.794, 3.379, -12.201], [-1.551, 3.387, -12.191], [-4.856, 3.306, -10.295], [-4.899, 5.284, -10.302], [-8.108, 3.306, -10.258], [-8.059, 5.279, -10.28], [-1.621, 3.298, -10.186], [-1.629, 5.255, -10.182], [-6.476, 2.635, -9.38], [-3.274, 0.651, -9.308], [-9.695, 0.649, -9.31], [-3.26, 2.625, -9.355], [-6.476, 0.664, -9.284], [-9.706, 2.624, -9.344], [-6.477, 3.242, -7.485], [-3.247, 3.243, -7.465], [-9.714, 3.244, -7.455], [-3.251, 5.217, -7.448], [-9.709, 5.217, -7.448], [-6.477, 5.216, -7.436], [-1.622, 0.632, -6.536], [-8.096, 0.635, -6.521], [-4.862, 0.635, -6.518], [-8.091, 2.613, -6.543], [-4.865, 2.612, -6.542], [-1.623, 2.614, -6.545], [-4.858, 0.0, -4.659], [-4.86, 3.248, -4.669], [-1.619, 0.003, -4.67], [-1.62, 3.249, -4.669], [-8.097, 0.001, -4.661], [-8.095, 3.248, -4.669], [-6.478, 2.62, -3.74], [-6.478, 0.64, -3.74], [-3.239, 2.62, -3.74], [-3.239, 0.64, -3.74], [0.0, 2.62, -3.74], [0.0, 0.64, -3.74], [-3.239, 0.008, -1.87], [-3.239, 3.253, -1.87], [0.0, 0.008, -1.87], [0.0, 3.253, -1.87], [-6.478, 0.008, -1.87], [-6.478, 3.253, -1.87], [-4.858, 2.62, -0.935], [-4.858, 0.64, -0.935], [-1.619, 2.62, -0.935], [-1.619, 0.64, -0.935], [-8.097, 2.62, -0.935], [-8.097, 0.64, -0.935], [-1.619, 0.008, 0.935], [-1.619, 3.253, 0.935], [-8.097, 0.008, 0.935], [-8.097, 3.253, 0.935], [-4.858, 0.008, 0.935], [-4.858, 3.253, 0.935], [-3.239, 2.62, 1.87], [-3.239, 0.64, 1.87], [0.0, 2.62, 1.87], [0.0, 0.64, 1.87], [-6.478, 2.62, 1.87], [-6.478, 0.64, 1.87], [0.0, 0.008, 3.74], [0.0, 3.253, 3.74], [-6.478, 0.008, 3.74], [-6.478, 3.253, 3.74], [-3.239, 0.008, 3.74], [-3.239, 3.253, 3.74], [-1.62, 2.614, 4.661], [-1.618, 0.636, 4.668], [-8.097, 2.613, 4.659], [-8.098, 0.635, 4.668], [-4.858, 2.616, 4.67], [-4.859, 0.636, 4.669], [-4.862, 5.226, 6.544], [-8.1, 5.224, 6.542], [-1.611, 5.226, 6.542], [-8.096, 3.247, 6.519], [-1.615, 3.247, 6.522], [-4.859, 3.244, 6.537], [-9.712, 2.602, 7.436], [-3.229, 2.603, 7.447], [-6.486, 2.603, 7.449], [-3.235, 0.629, 7.453], [-6.484, 0.628, 7.468], [-9.712, 0.628, 7.484], [-3.227, 5.228, 9.339], [-9.703, 3.269, 9.286], [-3.212, 3.254, 9.31], [-6.505, 3.256, 9.312], [-6.496, 5.231, 9.357], [-9.709, 5.241, 9.377], [-4.86, 2.631, 10.186], [-4.855, 0.672, 10.187], [-1.573, 2.652, 10.274], [-1.627, 0.679, 10.247], [-8.127, 2.658, 10.304], [-8.092, 0.678, 10.302], [-4.752, 0.783, 12.191], [-2.274, 0.768, 12.197], [-7.207, 0.773, 12.215], [-9.591, 0.776, 12.272], [-9.616, 3.364, 12.345], [-7.154, 3.4, 12.428], [-2.341, 3.408, 12.455], [-4.745, 3.424, 12.49], [-1.101, 2.047, 14.086], [-8.396, 4.727, 14.085], [-5.964, 2.028, 14.084], [-3.531, 2.021, 14.08], [-1.092, 4.736, 14.088], [-8.391, 2.058, 14.09], [-5.971, 4.776, 14.096], [-3.525, 4.782, 14.099], [-7.172, 3.397, 15.862], [-4.746, 3.399, 15.846], [-2.32, 3.395, 15.854], [-9.606, 3.393, 15.871], [-7.18, 0.791, 15.915], [-4.747, 0.796, 15.925], [-2.313, 0.793, 15.916], [-9.604, 0.786, 15.904], [-5.964, 2.109, 17.687], [-3.531, 2.108, 17.683], [-1.099, 2.102, 17.689], [-8.39, 2.103, 17.693], [-5.96, 4.697, 17.673], [-3.531, 4.696, 17.671], [-1.104, 4.699, 17.673], [-8.391, 4.7, 17.674], [-4.745, 0.782, 19.461], [-2.319, 0.782, 19.463], [-9.605, 0.777, 19.468], [-7.173, 0.777, 19.465], [-4.745, 3.414, 19.464], [-2.316, 3.414, 19.464], [-9.606, 3.421, 19.469], [-7.176, 3.422, 19.468], [-3.532, 4.709, 21.276], [-1.1, 4.712, 21.291], [-8.39, 4.713, 21.305], [-5.963, 4.712, 21.292], [-3.53, 2.103, 21.24], [-1.107, 2.104, 21.23], [-8.391, 2.107, 21.216], [-5.956, 2.106, 21.225]]}}, {"contact_face": "(110)", "contact_strains_percent": [-0.4, -6.1], "area_angstrom2": 67.7, "formula": "Cu70O64Zn64", "electron_barrier_eV": 0.43, "hole_barrier_eV": 2.07, "interface_energy_J_per_m2": 1.67, "k_mesh": [4, 4, 1], "largest_force_eV_per_angstrom": 0.089, "relaxation_settled": true, "thickest_mixed_layer_angstrom": 0.0, "contact_atoms": 70, "contact_atoms_over_3.6_angstrom_from_the_semiconductors": 48, "structure_from_the_learned_potential": {"lattice_angstrom": [[6.478, 5.226, 0.0], [-6.478, 5.226, 0.0], [-3.25, 2.616, 34.659]], "species": ["Cu", "Cu", "Cu", "Cu", "Cu", "Cu", "Cu", "Cu", "Cu", "Cu", "Cu", "Cu", "Cu", "Cu", "Cu", "Cu", "Cu", "Cu", "Cu", "Zn", "Zn", "O", "Zn", "Zn", "O", "O", "O", "O", "O", "O", "Zn", "Zn", "O", "Zn", "Zn", "Zn", "Zn", "Zn", "O", "O", "Zn", "O", "O", "O", "O", "O", "O", "Zn", "Zn", "Zn", "Zn", "Zn", "O", "Zn", "O", "Zn", "O", "Zn", "O", "Zn", "O", "Zn", "O", "Zn", "O", "Zn", "O", "Zn", "O", "Zn", "O", "Zn", "O", "Zn", "O", "Zn", "O", "Zn", "O", "Zn", "O", "Zn", "O", "Zn", "O", "Zn", "O", "Zn", "O", "Zn", "O", "Zn", "O", "Zn", "O", "Zn", "O", "Zn", "O", "Zn", "O", "Zn", "O", "Zn", "O", "Zn", "O", "Zn", "O", "Zn", "O", "Zn", "O", "Zn", "O", "Zn", "Zn", "Zn", "Zn", "O", "O", "O", "O", "O", "O", "Zn", "O", "Zn", "O", "Zn", "Zn", "Zn", "Zn", "O", "Zn", "Zn", "O", "O", "O", "O", "O", "Zn", "O", "Zn", "Zn", "O", "Zn", "Cu", "Cu", "Cu", "Cu", "Cu", "Cu", "Cu", "Cu", "Cu", "Cu", "Cu", "Cu", "Cu", "Cu", "Cu", "Cu", "Cu", "Cu", "Cu", "Cu", "Cu", "Cu", "Cu", "Cu", "Cu", "Cu", "Cu", "Cu", "Cu", "Cu", "Cu", "Cu", "Cu", "Cu", "Cu", "Cu", "Cu", "Cu", "Cu", "Cu", "Cu", "Cu", "Cu", "Cu", "Cu", "Cu", "Cu", "Cu", "Cu", "Cu", "Cu"], "cartesian_positions_angstrom": [[-1.487, 5.1, -14.119], [4.208, 3.075, -14.034], [1.071, 5.982, -14.012], [-3.938, 4.316, -13.992], [-0.652, 2.043, -14.014], [1.799, 2.543, -14.018], [3.405, 6.754, -13.838], [0.152, 8.837, -13.9], [5.026, 5.177, -12.812], [0.93, 0.516, -12.791], [2.64, 4.64, -12.75], [0.21, 4.127, -12.706], [-2.302, 3.593, -12.396], [-3.086, 6.185, -12.64], [-0.638, 6.711, -12.561], [1.721, 7.731, -12.255], [-2.166, 8.324, -11.704], [1.781, 2.52, -11.628], [-0.707, 1.932, -11.616], [-4.837, 5.266, -10.418], [-1.605, 5.304, -10.472], [1.629, 8.494, -10.417], [1.601, 5.234, -10.414], [4.84, 5.238, -10.232], [-1.608, 3.234, -10.349], [-1.63, 8.531, -9.907], [1.63, 3.321, -9.899], [-0.008, 5.852, -9.424], [-3.213, 5.782, -9.377], [3.187, 5.896, -9.393], [3.211, 7.872, -9.4], [0.098, 7.836, -9.356], [0.025, 0.637, -9.334], [-3.235, 7.74, -9.125], [-0.038, 2.625, -9.185], [-0.007, 5.25, -7.51], [3.22, 5.221, -7.508], [-3.234, 5.2, -7.467], [-3.239, 3.225, -7.52], [0.044, 8.448, -7.473], [0.006, 10.42, -7.453], [3.238, 3.255, -7.332], [-0.039, 3.272, -7.377], [4.848, 5.843, -6.565], [-1.619, 5.861, -6.559], [1.611, 5.851, -6.563], [-4.852, 5.854, -6.55], [1.646, 7.826, -6.528], [-1.574, 7.845, -6.513], [-1.664, 2.595, -6.507], [1.595, 2.613, -6.48], [1.618, 5.24, -4.676], [1.615, 3.263, -4.637], [-1.617, 5.238, -4.675], [-1.627, 3.255, -4.664], [4.854, 5.233, -4.672], [-1.611, 8.482, -4.656], [-4.857, 5.23, -4.664], [1.624, 8.476, -4.677], [0.0, 2.62, -3.74], [0.0, 0.64, -3.74], [-3.239, 2.62, -3.74], [3.239, 5.866, -3.74], [3.239, 2.62, -3.74], [-3.239, 5.866, -3.74], [0.0, 7.846, -3.74], [0.0, 5.866, -3.74], [3.239, 5.233, -1.87], [3.239, 3.253, -1.87], [0.0, 5.233, -1.87], [0.0, 3.253, -1.87], [0.0, 0.008, -1.87], [0.0, 8.479, -1.87], [-3.239, 5.233, -1.87], [-3.239, 3.253, -1.87], [1.619, 2.62, -0.935], [-4.858, 5.866, -0.935], [-1.619, 2.62, -0.935], [4.858, 5.866, -0.935], [-1.619, 7.846, -0.935], [-1.619, 5.866, -0.935], [1.619, 7.846, -0.935], [1.619, 5.866, -0.935], [4.858, 5.233, 0.935], [-1.619, 8.479, 0.935], [1.619, 5.233, 0.935], [1.619, 3.253, 0.935], [-4.858, 5.233, 0.935], [1.619, 8.479, 0.935], [-1.619, 5.233, 0.935], [-1.619, 3.253, 0.935], [3.239, 2.62, 1.87], [-3.239, 5.866, 1.87], [0.0, 2.62, 1.87], [0.0, 0.64, 1.87], [0.0, 7.846, 1.87], [0.0, 5.866, 1.87], [-3.239, 2.62, 1.87], [3.239, 5.866, 1.87], [0.0, 0.008, 3.74], [0.0, 8.479, 3.74], [3.239, 5.233, 3.74], [3.239, 3.253, 3.74], [-3.239, 5.233, 3.74], [-3.239, 3.253, 3.74], [0.0, 5.233, 3.74], [0.0, 3.253, 3.74], [-1.618, 7.845, 4.665], [-1.615, 5.865, 4.675], [1.616, 2.622, 4.674], [-4.85, 5.871, 4.655], [1.622, 7.852, 4.676], [1.612, 5.869, 4.664], [-1.62, 2.629, 4.677], [4.854, 5.878, 4.636], [4.834, 5.231, 6.48], [1.576, 5.212, 6.508], [-4.814, 5.236, 6.511], [-1.593, 5.218, 6.528], [1.623, 8.478, 6.559], [-1.611, 8.472, 6.549], [-1.624, 3.243, 6.562], [1.612, 3.235, 6.565], [-0.0, 0.648, 7.333], [3.201, 5.889, 7.378], [-3.23, 7.814, 7.454], [-3.196, 5.841, 7.471], [0.008, 7.82, 7.467], [-0.0, 5.844, 7.519], [-0.016, 2.614, 7.51], [3.236, 7.868, 7.509], [0.006, 10.365, 9.128], [3.206, 5.244, 9.187], [3.271, 3.256, 9.334], [-3.142, 5.232, 9.352], [-0.024, 5.266, 9.398], [-0.045, 3.291, 9.392], [0.028, 8.406, 9.375], [-3.241, 3.248, 9.42], [4.871, 5.946, 9.904], [-4.867, 5.929, 9.91], [1.608, 2.638, 10.236], [1.633, 5.855, 10.344], [-1.633, 2.636, 10.414], [-1.592, 7.885, 10.418], [-1.608, 5.888, 10.411], [1.636, 7.926, 10.462], [2.528, 4.559, 11.624], [5.024, 5.141, 11.629], [-5.384, 5.717, 11.71], [-1.522, 5.105, 12.236], [0.935, 6.231, 12.381], [-3.873, 4.069, 12.532], [0.152, 8.805, 12.637], [3.449, 6.739, 12.717], [-0.598, 2.038, 12.747], [-2.31, 8.363, 12.787], [1.786, 2.575, 12.812], [0.162, 4.161, 13.826], [-3.092, 6.217, 13.878], [5.032, 5.162, 14.018], [2.583, 4.657, 14.023], [-0.706, 6.927, 13.98], [-5.515, 5.692, 14.033], [-2.17, 3.381, 14.009], [1.746, 7.719, 14.122], [0.969, 5.842, 15.421], [0.108, 8.985, 15.356], [-2.295, 8.336, 15.29], [3.452, 6.55, 15.358], [-3.904, 4.435, 15.385], [-0.613, 1.962, 15.296], [-1.464, 5.162, 15.432], [1.776, 2.558, 15.269], [1.775, 7.767, 16.74], [-5.519, 5.788, 16.61], [5.016, 5.15, 16.6], [-2.26, 3.211, 16.716], [-3.106, 6.439, 16.654], [0.173, 3.862, 16.656], [-0.667, 7.099, 16.724], [2.604, 4.512, 16.614], [-3.874, 4.516, 18.044], [1.773, 2.536, 17.918], [-0.669, 1.869, 17.933], [-1.461, 5.154, 18.058], [-2.263, 8.433, 17.943], [0.959, 5.789, 18.046], [0.172, 9.088, 18.002], [3.371, 6.437, 18.003], [-3.029, 6.548, 19.303], [2.568, 4.43, 19.271], [0.107, 3.759, 19.298], [-0.614, 7.186, 19.36], [5.01, 5.155, 19.227], [1.775, 7.785, 19.387], [-5.511, 5.839, 19.24], [-2.297, 3.115, 19.362]]}, "structure_relaxed_in_r2scan": {"lattice_angstrom": [[6.478, 5.226, 0.0], [-6.478, 5.226, 0.0], [-3.24, 2.605, 34.644]], "species": ["Cu", "Cu", "Cu", "Cu", "Cu", "Cu", "Cu", "Cu", "Cu", "Cu", "Cu", "Cu", "Cu", "Cu", "Cu", "Cu", "Cu", "Cu", "Cu", "Zn", "Zn", "O", "Zn", "Zn", "O", "O", "O", "O", "O", "O", "Zn", "Zn", "O", "Zn", "Zn", "Zn", "Zn", "Zn", "O", "O", "Zn", "O", "O", "O", "O", "O", "O", "Zn", "Zn", "Zn", "Zn", "Zn", "O", "Zn", "O", "Zn", "O", "Zn", "O", "Zn", "O", "Zn", "O", "Zn", "O", "Zn", "O", "Zn", "O", "Zn", "O", "Zn", "O", "Zn", "O", "Zn", "O", "Zn", "O", "Zn", "O", "Zn", "O", "Zn", "O", "Zn", "O", "Zn", "O", "Zn", "O", "Zn", "O", "Zn", "O", "Zn", "O", "Zn", "O", "Zn", "O", "Zn", "O", "Zn", "O", "Zn", "O", "Zn", "O", "Zn", "O", "Zn", "O", "Zn", "O", "Zn", "Zn", "Zn", "Zn", "O", "O", "O", "O", "O", "O", "Zn", "O", "Zn", "O", "Zn", "Zn", "Zn", "Zn", "O", "Zn", "Zn", "O", "O", "O", "O", "O", "Zn", "O", "Zn", "Zn", "O", "Zn", "Cu", "Cu", "Cu", "Cu", "Cu", "Cu", "Cu", "Cu", "Cu", "Cu", "Cu", "Cu", "Cu", "Cu", "Cu", "Cu", "Cu", "Cu", "Cu", "Cu", "Cu", "Cu", "Cu", "Cu", "Cu", "Cu", "Cu", "Cu", "Cu", "Cu", "Cu", "Cu", "Cu", "Cu", "Cu", "Cu", "Cu", "Cu", "Cu", "Cu", "Cu", "Cu", "Cu", "Cu", "Cu", "Cu", "Cu", "Cu", "Cu", "Cu", "Cu"], "cartesian_positions_angstrom": [[-1.502, 5.116, -14.124], [4.208, 3.093, -14.03], [1.066, 5.988, -14.011], [-3.96, 4.339, -13.99], [-0.664, 2.062, -14.019], [1.79, 2.566, -14.016], [3.396, 6.765, -13.822], [0.14, 8.86, -13.908], [5.022, 5.193, -12.807], [0.92, 0.538, -12.792], [2.633, 4.646, -12.739], [0.196, 4.152, -12.694], [-2.315, 3.612, -12.42], [-3.095, 6.184, -12.611], [-0.644, 6.711, -12.563], [1.691, 7.752, -12.251], [-2.165, 8.33, -11.692], [1.773, 2.542, -11.624], [-0.732, 1.97, -11.63], [-4.817, 5.274, -10.435], [-1.595, 5.309, -10.506], [1.636, 8.5, -10.395], [1.609, 5.233, -10.422], [4.857, 5.263, -10.254], [-1.601, 3.247, -10.317], [-1.631, 8.561, -9.889], [1.633, 3.325, -9.877], [-0.003, 5.858, -9.428], [-3.197, 5.787, -9.371], [3.196, 5.9, -9.391], [3.218, 7.875, -9.405], [0.094, 7.842, -9.367], [0.044, 0.637, -9.33], [-3.229, 7.742, -9.131], [-0.038, 2.623, -9.194], [-0.005, 5.249, -7.531], [3.223, 5.218, -7.524], [-3.228, 5.197, -7.482], [-3.236, 3.223, -7.507], [0.045, 8.446, -7.465], [0.014, 10.417, -7.471], [3.24, 3.254, -7.325], [-0.036, 3.272, -7.371], [4.853, 5.84, -6.564], [-1.614, 5.861, -6.556], [1.614, 5.848, -6.561], [-4.846, 5.854, -6.545], [1.647, 7.822, -6.532], [-1.573, 7.843, -6.518], [-1.658, 2.591, -6.513], [1.596, 2.612, -6.487], [1.618, 5.238, -4.685], [1.615, 3.261, -4.634], [-1.616, 5.236, -4.683], [-1.627, 3.254, -4.66], [4.855, 5.232, -4.682], [-1.611, 8.481, -4.652], [-4.857, 5.229, -4.672], [1.624, 8.474, -4.671], [0.0, 2.62, -3.74], [0.0, 0.64, -3.74], [-3.239, 2.62, -3.74], [3.239, 5.866, -3.74], [3.239, 2.62, -3.74], [-3.239, 5.866, -3.74], [0.0, 7.846, -3.74], [0.0, 5.866, -3.74], [3.239, 5.233, -1.87], [3.239, 3.253, -1.87], [0.0, 5.233, -1.87], [0.0, 3.253, -1.87], [0.0, 0.008, -1.87], [0.0, 8.479, -1.87], [-3.239, 5.233, -1.87], [-3.239, 3.253, -1.87], [1.619, 2.62, -0.935], [-4.858, 5.866, -0.935], [-1.619, 2.62, -0.935], [4.858, 5.866, -0.935], [-1.619, 7.846, -0.935], [-1.619, 5.866, -0.935], [1.619, 7.846, -0.935], [1.619, 5.866, -0.935], [4.858, 5.233, 0.935], [-1.619, 8.479, 0.935], [1.619, 5.233, 0.935], [1.619, 3.253, 0.935], [-4.858, 5.233, 0.935], [1.619, 8.479, 0.935], [-1.619, 5.233, 0.935], [-1.619, 3.253, 0.935], [3.239, 2.62, 1.87], [-3.239, 5.866, 1.87], [0.0, 2.62, 1.87], [0.0, 0.64, 1.87], [0.0, 7.846, 1.87], [0.0, 5.866, 1.87], [-3.239, 2.62, 1.87], [3.239, 5.866, 1.87], [0.0, 0.008, 3.74], [0.0, 8.479, 3.74], [3.239, 5.233, 3.74], [3.239, 3.253, 3.74], [-3.239, 5.233, 3.74], [-3.239, 3.253, 3.74], [0.0, 5.233, 3.74], [0.0, 3.253, 3.74], [-1.618, 7.843, 4.672], [-1.615, 5.862, 4.67], [1.616, 2.62, 4.682], [-4.85, 5.869, 4.651], [1.622, 7.849, 4.683], [1.612, 5.867, 4.66], [-1.62, 2.626, 4.685], [4.854, 5.875, 4.634], [4.835, 5.228, 6.487], [1.582, 5.207, 6.513], [-4.813, 5.233, 6.517], [-1.592, 5.212, 6.532], [1.626, 8.476, 6.556], [-1.608, 8.47, 6.545], [-1.624, 3.238, 6.561], [1.615, 3.23, 6.565], [0.001, 0.644, 7.326], [3.204, 5.888, 7.374], [-3.224, 7.809, 7.472], [-3.194, 5.837, 7.463], [0.011, 7.814, 7.481], [0.003, 5.84, 7.505], [-0.015, 2.609, 7.525], [3.235, 7.865, 7.53], [0.009, 10.363, 9.134], [3.203, 5.241, 9.197], [3.285, 3.254, 9.332], [-3.145, 5.234, 9.364], [-0.019, 5.265, 9.402], [-0.041, 3.29, 9.391], [0.042, 8.406, 9.368], [-3.24, 3.25, 9.425], [4.873, 5.946, 9.884], [-4.869, 5.953, 9.892], [1.62, 2.655, 10.257], [1.638, 5.863, 10.317], [-1.63, 2.63, 10.425], [-1.576, 7.89, 10.436], [-1.602, 5.89, 10.391], [1.644, 7.928, 10.499], [2.505, 4.585, 11.636], [5.016, 5.155, 11.627], [-5.391, 5.716, 11.697], [-1.548, 5.124, 12.24], [0.924, 6.237, 12.408], [-3.879, 4.078, 12.553], [0.145, 8.795, 12.612], [3.437, 6.759, 12.702], [-0.603, 2.033, 12.741], [-2.318, 8.375, 12.792], [1.784, 2.58, 12.812], [0.157, 4.159, 13.818], [-3.098, 6.235, 13.899], [5.028, 5.175, 14.019], [2.575, 4.67, 14.025], [-0.721, 6.942, 13.986], [-5.509, 5.7, 14.033], [-2.172, 3.376, 14.014], [1.736, 7.724, 14.129], [0.956, 5.842, 15.42], [0.106, 9.0, 15.365], [-2.299, 8.358, 15.303], [3.445, 6.548, 15.363], [-3.903, 4.438, 15.385], [-0.616, 1.964, 15.305], [-1.462, 5.166, 15.424], [1.768, 2.572, 15.267], [1.776, 7.768, 16.734], [-5.52, 5.793, 16.598], [5.01, 5.157, 16.603], [-2.262, 3.212, 16.71], [-3.111, 6.448, 16.636], [0.168, 3.864, 16.659], [-0.668, 7.107, 16.715], [2.597, 4.518, 16.616], [-3.881, 4.519, 18.032], [1.775, 2.54, 17.915], [-0.669, 1.879, 17.934], [-1.466, 5.159, 18.045], [-2.263, 8.435, 17.939], [0.959, 5.793, 18.05], [0.167, 9.089, 17.99], [3.368, 6.447, 18.012], [-3.033, 6.545, 19.286], [2.574, 4.435, 19.263], [0.106, 3.773, 19.282], [-0.616, 7.187, 19.343], [5.015, 5.161, 19.225], [1.768, 7.797, 19.38], [-5.522, 5.839, 19.23], [-2.3, 3.134, 19.342]]}}], "notes_on_the_results": {"notes": ["at electron barriers under 0.37 eV the Fermi level is inside r²SCAN's own conduction band, whose electrons may hold the barrier up"]}, "run_times": ["structure search with the learned potential PET-MAD, 4 runs (160 to 212 atoms): 557 to 1,146 s each on 16 vCPUs (AMD EPYC, Intel Xeon).", "r²SCAN relaxation in our DFT code, 4 runs (160 to 212 atoms): 222 to 523 s each on 16 vCPUs (AMD EPYC, Intel Xeon).", "r²SCAN single point in our DFT code (212 atoms): 3,483 s on 16 vCPUs (AMD EPYC).", "r²SCAN single point in our DFT code, 3 runs (160 to 208 atoms): 375 to 679 s each on 16 vCPUs (AMD EPYC, Intel Xeon)."]}